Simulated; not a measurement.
{"formula": "Cs2AgAsCl6", "space_group": "Fm-3m", "property": "relaxed structure and formation energy", "method": {"name": "r²SCAN+rVV10", "program": "dft"}, "notes": ["A learned potential took the relaxation's first steps, and DFT finished it. No distortion of lower symmetry was looked for, except any that an order of spins or orbitals brings, so the crystal may be unstable against one.", "The hull is built from a list of measured and predicted phases of these elements, in the same method. Most of those were relaxed by a learned potential and then loosely by DFT, which in a few left the potential's cell as it was.", "In our tests the cohesive energies of 22 transition metals missed by 0.4 eV per atom on average, and a compound carries its elements' errors in proportion.", "The formation energy is relative to bcc Cs, fcc Ag, grey As and Cl₂ molecules.", "Our list of phases has no other structure of this formula, so none was compared.", "The relaxed crystal is itself among the listed phases, one from the Materials Project.", "r²SCAN+rVV10 puts Cu's and Ag's filled d levels too high, so such a compound's gap is typically 1 to 2 eV too narrow, and can close."], "structure": {"cell": {"a": 10.344}, "sites": [["Cs", "8c", 0.25, 0.25, 0.25], ["Ag", "4a", 0, 0, 0], ["As", "4b", 0.5, 0.5, 0.5], ["Cl", "24e", 0.2581, 0, 0]], "relaxed_in": "r²SCAN+rVV10", "before_relaxation": {"source": "a calculated one from the Alexandria database", "space_group": "Fm-3m", "cell": {"a": 10.573}, "sites": [["Cs", "8c", 0.25, 0.25, 0.25], ["Ag", "4a", 0, 0, 0], ["As", "4b", 0.5, 0.5, 0.5], ["Cl", "24e", 0.2605, 0, 0]]}}, "values": {"formation_energy_eV_per_atom": -1.501, "energy_above_hull_meV_per_atom": 0, "cohesive_energy_eV_per_atom": 3.07, "band_gap_eV": 1.42, "gap_is_direct": false, "least_direct_gap_eV": 2.57, "density_g_per_cm3": 3.97, "volume_Å3_per_atom": 27.67, "magnetic_order": "none", "dimensions_of_bonding": 3, "is_polar": false, "nearest_neighbours_Å": {"As–Cl": 2.5, "Ag–Cl": 2.67, "Cs–Cl": 3.66}, "neighbours": {"Cs": "12 Cl at 3.66 Å [CsCl₁₂ cuboctahedron]", "Ag": "6 Cl at 2.67 Å [AgCl₆ octahedron]", "As": "6 Cl at 2.50 Å [AsCl₆ octahedron]", "Cl": "1 As at 2.50 Å, 1 Ag at 2.67 Å (As–Cl–Ag 180°) and 4 Cs at 3.66 Å"}, "lowest_mixture_of_other_formulas": [{"formula": "Cs3As2Cl9", "space_group": "P-3m1", "share_of_atoms": 0.7, "formation_energy_eV_per_atom": -1.607, "structure_is_from": "the Materials Project"}, {"formula": "CsAgCl2", "space_group": "Cmcm", "share_of_atoms": 0.2, "formation_energy_eV_per_atom": -1.518, "structure_is_from": "the Materials Project"}, {"formula": "AgCl", "space_group": "Fm-3m", "share_of_atoms": 0.1, "formation_energy_eV_per_atom": -0.673, "structure_is_from": "the Materials Project"}], "energy_above_that_mixture_meV_per_atom": -5}, "notes_on_the_results": {"notes": ["Through its 6 Cl, Ag shares corners with 6 As. Through its 6 Cl, As shares corners with 6 Ag. That count leaves out Cs.", "No moments survive from a start with parallel spins.", "The band gap is indirect, from X to L. The least direct gap lies at a point near k = (0.78, 0.44, 0.22). Here k is in the reciprocal axes of the conventional cell."], "on_the_method": {"known_error": "On compounds with a large volume per atom in our tests, it missed measured formation enthalpies by 0.06 eV per atom and volumes by 1.7% on average. Its competing phases and elements may have used any of our builds. Put on one zero, their energies agreed within 0.13 meV per atom in nine of ten, but about one magnetic run in fifty ended in another state."}}, "run_times": {"relaxation_and_ground_state": ["The learned potential PET-MAD, first guess at the structure, which DFT may not use (10 atoms): 11 s on 4 vCPUs (AMD EPYC).", "r²SCAN+rVV10 single point, 2 runs (10 atoms): 6 s (3×3×3 k-mesh, spin-polarised) and 6 s (5×5×5 k-mesh) on 4 vCPUs (AMD EPYC).", "r²SCAN+rVV10 relaxation (10 atoms, 3×3×3 k-mesh, 5 steps): 8 s on 4 vCPUs (AMD EPYC).", "r²SCAN+rVV10 single point with band energies, 2 runs (10 atoms, 4×4×4 k-mesh): 7 s (bands at 14 k-points) and 10 s (bands at 22 k-points) on 4 vCPUs.", "Together these used 3.2 vCPU-minutes."]}}